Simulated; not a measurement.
{"formula": "AgGaSe2", "space_group": "I-42d", "property": "relaxed structure and ground state", "method": {"name": "revPBE", "program": "dft", "in_general": "The crystal is relaxed with density functional theory in a plane-wave PAW code, using revPBE, a GGA functional, with spin. DFT starts from a learned potential's guess (PET-MAD or PET-OMat) where that lies near the starting structure, and from the starting structure too where the guess goes far. A few collinear magnetic orders are tried wherever a moment survives, and the relaxation keeps the starting symmetry unless such an order lowers it. All this is at 0 K, for perfectly ordered crystals, without zero-point energy, spin–orbit coupling, a Hubbard U or long-range dispersion forces."}, "structure": {"cell": {"a": 6.118, "c": 11.346}, "sites": [["Ag", "4a", 0, 0, 0], ["Ga", "4b", 0, 0, 0.5], ["Se", "8d", 0.2809, 0.25, 0.125]], "relaxed_in": "revPBE", "starting_structure": "a measured one from the Crystallography Open Database", "before_relaxation": {"space_group": "I-42d", "cell": {"a": 5.973, "c": 10.88}, "sites": [["Ag", "4a", 0, 0, 0], ["Ga", "4b", 0, 0, 0.5], ["Se", "8d", 0.27, 0.25, 0.125]]}}, "values": {"volume_Å3_per_atom": 26.54, "density_g_per_cm3": 5.25, "formation_energy_eV_per_atom": -0.438, "band_gap_eV": 0.26, "least_direct_gap_eV": 0.26, "magnetic_order": "none"}, "measured": ["Measured at an unlisted temperature: a = 5.973 Å and c = 10.880 Å (Hahn et al., Zeitschrift für anorganische und allgemeine Chemie, 1953; COD 1509351). The relaxed volume is 9.4% larger. In the measured cell, the relaxed fractional coordinates put every atom within 0.07 Å of its measured place."], "notes_on_the_results": {"notes": ["Relaxed AgGaSe₂: space group I-42d, 8 atoms in the primitive cell, 26.54 Å³ per atom, 5.25 g/cm³", "Neighbours: Ag has 4 Se at 2.70 Å [AgSe₄ tetrahedron, angles 106 to 117°]. Ga has 4 Se at 2.48 Å [GaSe₄ tetrahedron]. Se has 2 Ga at 2.48 Å and 2 Ag at 2.70 Å.", "Formation energy: −0.438 eV per atom, from fcc Ag (space group Fm-3m), α-Ga (space group Cmce) and trigonal Se (space group P3_121).", "Magnetism: no moments survive from a start with parallel spins.", "Band gap (revPBE): 0.26 eV, direct, at Γ."]}, "run_times": {"this_calculation": ["revPBE single point, 5 runs (8 atoms): from 7 s (75 k-points, spin-polarised, light settings) to 22 s (200 k-points) on 4 vCPUs (Intel Xeon), summing to 79 s.", "revPBE relaxation (8 atoms, 5×5×5 k-mesh, 6 steps): 54 s on 4 vCPUs (Intel Xeon).", "revPBE single point with band energies, 3 runs (8 atoms, 5×5×5 k-mesh): from 9 s (bands at 3 k-points) to 35 s (bands at 70 k-points) on 4 vCPUs, summing to 56 s.", "Together these used 13 vCPU-minutes."]}}